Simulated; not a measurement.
{"formula": "YCuSnTe3", "space_group": "Cmcm", "property": "Mössbauer parameters", "of": {"nucleus": "119Sn"}, "method": {"name": "r²SCAN+rVV10", "program": "dft", "known_error": "In our tests its isomer shifts missed 27 measured ones by 0.12 mm/s on average, and its splittings were typically a quarter off, and too large for tin(II)."}, "notes": ["The parameters are for atoms at rest. Velocities are for the γ ray of 23.87 keV. The splitting has the sign of eQVzz, for the excited level's tabulated quadrupole moment Q of −132 mb (Stone, IAEA, INDC(NDS)-0833, 2021).", "The isomer shift is against CaSnO₃ or SnO₂, from the density at the nucleus by a straight line that is fitted to the measured shifts of 27 sites. How well it ranks similar crystals hasn't been tested.", "Spin–orbit coupling is left out, which can move the gradients at and beside Sn and Te. In our tests it moved some heavy elements' by next to nothing, and Bi's in Bi₂Se₃ by over half.", "The remaining notes are on the crystal's structure and ground state.", "r²SCAN+rVV10 puts Cu's and Ag's filled d levels too high, so such a compound's gap is typically 0.6 to 1.1 eV too narrow, and can close.", "With spin–orbit coupling a gap in r²SCAN+rVV10 is usually too narrow, so it needn't be nearer the real one than the gap without."], "structure": {"cell": {"a": 4.231, "b": 14.328, "c": 11.134}, "sites": [["Y", "4a", 0, 0, 0], ["Cu", "4c", 0, 0.4721, 0.25], ["Sn", "4c", 0, 0.7654, 0.25], ["Te", "4c", 0, 0.0857, 0.25], ["Te", "8f", 0, 0.3547, 0.0683]], "relaxed_in": "r²SCAN+rVV10", "starting_structure": "a calculated one from the Open Quantum Materials Database"}, "values": {"sites": {"Sn": {"isomer_shift_mm_per_s": 3.74, "quadrupole_splitting_mm_per_s": 0.41, "Vzz_1e21_V_per_m2": -4.77, "asymmetry": 0.49, "Vzz_axis": "along a"}}}, "ground_state": {"method": "r²SCAN+rVV10", "program": "dft", "energy_above_hull_meV_per_atom": 49, "magnetic_order": "none"}, "notes_on_the_results": {"notes": ["By Löwdin's projections, Sn's valence shell holds 1.93 s and 1.75 p electrons, of which the p orbital along the axis of Vzz holds 0.62 electrons, and the two across it 0.57 each on average. These counts move charge from anions to cations, so they compare only between sites with like neighbours, and to about 0.03 electron. In our tests an imbalance of under 0.2 electron followed the gradient poorly. In a few test crystals an s electron was worth about +3.6 mm/s of shift, and a p electron −0.4."]}, "run_times": {"this_property": ["r²SCAN+rVV10 single point with electric field gradients (12 atoms, 108 k-points): 34 s on 4 vCPUs (AMD EPYC).", "r²SCAN+rVV10 single point (12 atoms, 108 k-points): 47 s on 4 vCPUs (AMD EPYC).", "Together these used 5.4 vCPU-minutes."]}}